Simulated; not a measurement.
{"formula": "KF", "space_group": "Fm-3m", "property": "the elastic constants, and the bulk, shear and Young's moduli", "method": {"name": "small strains, starting from the crystal as relaxed in PBE+D3", "program": "our DFT code", "run_in": "PBE+D3", "as_run": ["Our DFT code strained the relaxed crystal, in PBE+D3."], "in_general": "The cell is strained slightly along each independent direction, its atoms are relaxed, and the elastic constants are read from the stresses, in the ground state's own method and magnetic order. The moduli are Hill's means for a dense polycrystal at 0 K. They say how a perfect crystal gives at first, and nothing of when it yields or breaks. Our DFT code, VASP or ABINIT gives the forces and stresses, and our own scripts fit the constants to them. Outside our DFT code they also relax the atoms, and they correct VASP's stress for its cutoff."}, "notes": ["Our DFT code strained the relaxed crystal, in PBE+D3."], "structure": {"cell": {"a": 5.346}, "sites": [["K", "4a", 0, 0, 0], ["F", "4b", 0.5, 0.5, 0.5]], "relaxed_in": "PBE+D3", "starting_structure": "a measured one from the Crystallography Open Database"}, "values": {"bulk_modulus_in_GPa": 32, "shear_modulus_in_GPa": 18, "Young's_modulus_in_GPa": 45}, "notes_on_the_results": {"notes": ["Elastic constants in GPa (atoms relaxed under strains of about 1%): C₁₁ = 70.5, C₁₂ = 13.4, C₄₄ = 12.9.", "A polycrystal, by Hill's mean: bulk modulus 32.4 GPa, shear modulus 17.9 GPa, Young's modulus 45.2 GPa, Poisson's ratio 0.27."]}, "run_times": {"this_calculation": ["Our DFT code, PBE+D3 relaxation in a fixed cell for the elastic constants, 2 runs (2 atoms, 8×8×8 k-mesh, 1 step): 3 to 5 s each on 4 vCPUs (Intel Xeon)."]}}